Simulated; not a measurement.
{"formula": "Sr2SiS8O28", "space_group": "P2_1/c", "property": "electric field gradients and quadrupole couplings", "method": {"name": "r²SCAN", "program": "dft", "known_error": "In our tests on 74 crystals, 83 quadrupole couplings of various elements lay typically 10% from the measured ones, and within 25% four times in five, though small ones can be far off."}, "notes": ["The gradients are for atoms at rest. Vzz is the tensor's principal value of largest size. A coupling is the size of eQVzz/h, for the isotope's tabulated quadrupole moment Q (Stone, IAEA, INDC(NDS)-0833, 2021). A site's number counts its element's sites in the structure's order.", "The remaining notes are on the crystal's structure and ground state.", "The gap in r²SCAN is typically 20 to 30% too narrow, by our tests."], "caution": "Some of these results are doubtful; see the notes after them.", "values": {"sites": {"Sr": {"Vzz_1e21_V_per_m2": 3.68, "asymmetry": 0.75, "isotope": "87Sr", "quadrupole_coupling_size_MHz": 27.1, "highest_NQR_line_MHz": 4.31}, "Si": {"Vzz_1e21_V_per_m2": 1.11, "asymmetry": 0.5}, "S1": {"Vzz_1e21_V_per_m2": -7.89, "asymmetry": 0.97, "isotope": "33S", "quadrupole_coupling_size_MHz": 13.2, "highest_NQR_line_MHz": 7.58}, "S2": {"Vzz_1e21_V_per_m2": 9.59, "asymmetry": 0.02, "isotope": "33S", "quadrupole_coupling_size_MHz": 16.1, "highest_NQR_line_MHz": 8.05}, "S3": {"Vzz_1e21_V_per_m2": -6.2, "asymmetry": 0.47, "isotope": "33S", "quadrupole_coupling_size_MHz": 10.4, "highest_NQR_line_MHz": 5.39}, "S4": {"Vzz_1e21_V_per_m2": -7.58, "asymmetry": 0.97, "isotope": "33S", "quadrupole_coupling_size_MHz": 12.7, "highest_NQR_line_MHz": 7.3}, "O1": {"Vzz_1e21_V_per_m2": 13.1, "asymmetry": 0.3, "Vzz_axis": "towards a neighbouring S", "isotope": "17O", "quadrupole_coupling_size_MHz": 8.1, "highest_NQR_line_MHz": 2.39}, "O2": {"Vzz_1e21_V_per_m2": 12.4, "asymmetry": 0.21, "Vzz_axis": "towards a neighbouring S", "isotope": "17O", "quadrupole_coupling_size_MHz": 7.7, "highest_NQR_line_MHz": 2.29}, "O3": {"Vzz_1e21_V_per_m2": 16.7, "asymmetry": 0.86, "Vzz_axis": "at 29° to its shortest bond (to S)", "isotope": "17O", "quadrupole_coupling_size_MHz": 10.3, "highest_NQR_line_MHz": 2.79}, "O4": {"Vzz_1e21_V_per_m2": 16.0, "asymmetry": 0.43, "Vzz_axis": "towards a neighbouring S", "isotope": "17O", "quadrupole_coupling_size_MHz": 9.9, "highest_NQR_line_MHz": 2.87}, "O5": {"Vzz_1e21_V_per_m2": 16.0, "asymmetry": 0.45, "Vzz_axis": "towards a neighbouring S", "isotope": "17O", "quadrupole_coupling_size_MHz": 9.9, "highest_NQR_line_MHz": 2.86}, "O6": {"Vzz_1e21_V_per_m2": 16.8, "asymmetry": 0.75, "Vzz_axis": "at 22° to its shortest bond (to S)", "isotope": "17O", "quadrupole_coupling_size_MHz": 10.4, "highest_NQR_line_MHz": 2.86}, "O7": {"Vzz_1e21_V_per_m2": 16.1, "asymmetry": 0.41, "Vzz_axis": "towards a neighbouring S", "isotope": "17O", "quadrupole_coupling_size_MHz": 9.99, "highest_NQR_line_MHz": 2.91}, "O8": {"Vzz_1e21_V_per_m2": 12.9, "asymmetry": 0.17, "Vzz_axis": "towards a neighbouring S", "isotope": "17O", "quadrupole_coupling_size_MHz": 7.98, "highest_NQR_line_MHz": 2.38}, "O9": {"Vzz_1e21_V_per_m2": 13.0, "asymmetry": 0.31, "Vzz_axis": "towards a neighbouring S", "isotope": "17O", "quadrupole_coupling_size_MHz": 8.04, "highest_NQR_line_MHz": 2.37}, "O10": {"Vzz_1e21_V_per_m2": 13.0, "asymmetry": 0.34, "Vzz_axis": "towards a neighbouring S", "isotope": "17O", "quadrupole_coupling_size_MHz": 8.02, "highest_NQR_line_MHz": 2.35}, "O11": {"Vzz_1e21_V_per_m2": 12.6, "asymmetry": 0.24, "Vzz_axis": "towards a neighbouring S", "isotope": "17O", "quadrupole_coupling_size_MHz": 7.78, "highest_NQR_line_MHz": 2.31}, "O12": {"Vzz_1e21_V_per_m2": 12.5, "asymmetry": 0.3, "Vzz_axis": "towards a neighbouring S", "isotope": "17O", "quadrupole_coupling_size_MHz": 7.75, "highest_NQR_line_MHz": 2.29}, "O13": {"Vzz_1e21_V_per_m2": 12.6, "asymmetry": 0.22, "Vzz_axis": "towards a neighbouring S", "isotope": "17O", "quadrupole_coupling_size_MHz": 7.82, "highest_NQR_line_MHz": 2.32}, "O14": {"Vzz_1e21_V_per_m2": 12.6, "asymmetry": 0.1, "Vzz_axis": "towards a neighbouring S", "isotope": "17O", "quadrupole_coupling_size_MHz": 7.82, "highest_NQR_line_MHz": 2.34}}}, "structure": {"cell": {"a": 7.032, "b": 13.016, "c": 13.342, "beta": 114.25}, "sites": [["Sr", "4e", 0.3558, 0.1355, 0.6592], ["Si", "2a", 0, 0, 0], ["S", "4e", 0.1266, 0.716, 0.5874], ["S", "4e", 0.1838, 0.5294, 0.8935], ["S", "4e", 0.2612, 0.0829, 0.2257], ["S", "4e", 0.2735, 0.1469, 0.9403], ["O", "4e", 0.0374, 0.0461, 0.6586], ["O", "4e", 0.041, 0.7008, 0.013], ["O", "4e", 0.0409, 0.1866, 0.8607], ["O", "4e", 0.0808, 0.0221, 0.1424], ["O", "4e", 0.1348, 0.6192, 0.527], ["O", "4e", 0.2103, 0.0813, 0.3291], ["O", "4e", 0.2296, 0.058, 0.0008], ["O", "4e", 0.2452, 0.1892, 0.196], ["O", "4e", 0.2647, 0.0073, 0.5046], ["O", "4e", 0.308, 0.6049, 0.869], ["O", "4e", 0.3158, 0.7309, 0.682], ["O", "4e", 0.3577, 0.1133, 0.8657], ["O", "4e", 0.3791, 0.2271, 0.0156], ["O", "4e", 0.4553, 0.0323, 0.2482]], "relaxed_in": "r²SCAN", "starting_structure": "a calculated one from the Materials Project"}, "ground_state": {"method": "r²SCAN", "program": "dft", "energy_above_hull_meV_per_atom": 0, "magnetic_order": "none"}, "notes_on_the_results": {"notes": ["By Löwdin's projections, O3's p orbital along the axis of Vzz holds 1.36 electrons, and the two across it 1.77 each on average; O6's p orbital along the axis of Vzz holds 1.36 electrons, and the two across it 1.78 each on average; O7's p orbital along the axis of Vzz holds 1.42 electrons, and the two across it 1.81 each on average. These counts move charge from anions to cations, so they compare only between sites with like neighbours, and to about 0.03 electron. In our tests such counts followed large changes of a gradient, but not always those of about 10%.", "Where the asymmetry is near 1, Vzz's sign and axis say little."]}, "run_times": {"this_property": ["r²SCAN single point with electric field gradients (78 atoms, 45 k-points): 48 s on 16 vCPUs (AMD EPYC).", "r²SCAN single point (78 atoms, 45 k-points): 74 s on 16 vCPUs (AMD EPYC).", "Together these used 33 vCPU-minutes."]}}